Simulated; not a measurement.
{"formula": "Ba5P2O2", "space_group": "Fmmm", "property": "Bader charges", "method": {"name": "r²SCAN+rVV10, with Bader's analysis of the density", "program": "our DFT code", "known_error": "In our tests on over 100 crystals, our DFT code's and VASP's mean charges of an element differed by 0.01 e in the median, and by about 0.3 e at most, in perchlorates, where our DFT code's match a calculation with all the electrons."}, "notes": ["A Bader charge is not an oxidation state: in a salt it's usually smaller, and in an alloy it also counts how the atoms share the space.", "Our own script averages the atoms' charges, and gives any maximum of the density on a bond between two like atoms of a non-metal or metalloid to those atoms."], "caution": "The crystal's structure or ground state is in some doubt; see the notes after the results.", "values": {"mean_charges_e": {"Ba": 1.36, "P": -1.93, "O": -1.47}, "mean_basin_volumes_Å3": {"Ba": 29.6, "P": 46.1, "O": 19.2}}, "structure": {"cell": {"a": 10.27, "b": 10.422, "c": 20.815}, "sites": [["Ba", "8f", 0.25, 0.25, 0.25], ["Ba", "8h", 0, 0.1746, 0], ["Ba", "8i", 0, 0, 0.2335], ["Ba", "16n", 0.2157, 0, 0.3905], ["P", "16m", 0, 0.2288, 0.3559], ["O", "8d", 0.25, 0, 0.25], ["O", "8g", 0.1763, 0, 0]], "relaxed_in": "r²SCAN+rVV10", "starting_structure": "a calculated one from the Alexandria database"}, "ground_state": {"method": "r²SCAN+rVV10", "program": "our DFT code", "energy_above_hull_meV_per_atom": 30, "magnetic_order": "none"}, "notes_on_the_results": {"notes": ["The remaining notes are on the crystal's structure and ground state.", "Another structure of this formula, one from Alexandria in space group Ima2, lies 10 meV per atom below the crystal.", "At its size, the gap in r²SCAN+rVV10 is typically 20 to 40% too narrow, by our tests, and can be under half the real one."]}, "run_times": {"this_property": ["Our DFT code, r²SCAN+rVV10 single point with Bader charges (18 atoms, 75 k-points): 18 s on 16 vCPUs (AMD EPYC)."]}}